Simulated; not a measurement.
{"formula": "Mg2Cd3Se5", "space_group": "I-4m2", "property": "doping limits", "method": {"name": "r²SCAN+rVV10 supercells of the charged native defects, at one k-point, corrected for their size, and set against HSE06's band edges", "program": "VASP 6.6.1, with our DFT code for the band edges and the permittivity, and pydefect 0.10.1 for the correction", "known_error": "Where two crystals' limits differed by 0.75 eV or more, the one with the lower value had reached the higher measured carrier density in 26 of 26 p-type pairs, mostly against three oxides, and 36 of 47 n-type ones, and in wide gaps the limits can be too hopeful by 0.7 eV or more."}, "notes": ["The limits are from vacancies of Mg, Cd and Se; interstitial Mg, Cd and Se; the antisites Se on Mg, Se on Cd, Mg on Se and Cd on Se. Net charges are in brackets, with any spin. With its electrons paired, each is taken at its usual charges, or, if it has none, at growing charges of both signs, up to one that is too great for it, and beyond 4 only as far as its ions' full charges lead. Unpaired electrons are tried where one of those states has a level for them. A listed state needn't be the defect's stable one anywhere in the gap, and at a high charge may include carriers that the host traps beside it. The supercell has 50 atoms, and its images lie 9.6 Å apart. There, at one mean-value k-point, away from Γ, VASP relaxed 97 defect structures with PBEsol, and then, with r²SCAN+rVV10, each defect's best at each charge that it held. A relaxation stops, often at its first step in the second functional, once it is predicted to gain under 4 meV more in the first or 8 meV in the second, and that gain is counted. One that runs out of steps may have up to 50 meV left. The size correction (after Kumagai and Oba) uses a static permittivity of 8.2 to 8.4 by axis.", "A limit is the Fermi level at which the first of these native defects costs nothing, and says nothing of whether a dopant dissolves or is shallow.", "The remaining notes are on the crystal's structure and ground state.", "The gap in r²SCAN+rVV10 is typically 20 to 30% too narrow, by our tests."], "values": {"host_band_gap_eV": 2.25, "p_type_limit_above_valence_band_eV": 0.06, "n_type_limit_below_conduction_band_eV": -0.56, "growth_for_these_limits": "the best for each doping"}, "structure": {"cell": {"a": 4.272, "c": 30.034}, "sites": [["Mg", "4e", 0, 0, 0.4008], ["Cd", "2a", 0, 0, 0], ["Cd", "4e", 0, 0, 0.1984], ["Se", "2c", 0, 0.5, 0.25], ["Se", "4f", 0, 0.5, 0.0518], ["Se", "4f", 0, 0.5, 0.6466]], "relaxed_in": "r²SCAN+rVV10", "starting_structure": "a calculated one, made by putting other elements into a structure from the Materials Project or the Crystallography Open Database and relaxing it with the learned potential PET-OMat"}, "ground_state": {"method": "r²SCAN+rVV10", "program": "our DFT code", "energy_above_hull_meV_per_atom": 12, "magnetic_order": "none"}, "notes_on_the_results": {"notes": ["Aligned by the mean electrostatic potential, HSE06's valence-band top lies 0.30 eV below r²SCAN+rVV10's, and its conduction-band bottom 0.19 eV above r²SCAN+rVV10's, whose gap is 1.77 eV with the supercell's settings. The chemical potentials are bounded by the crystal's competing phases, calculated in our DFT code with r²SCAN+rVV10 at 0 K. Any lower form of its own formula is ignored. These energies put the crystal 12 meV per atom above its competing phases of other formulas, which is within the functional's error, so it is taken as level with them, which narrows the chemical potentials' range or fixes them.", "p-type limit: 0.06 eV, counted from the valence-band top into the gap. With the Fermi level there, interstitial Mg (2+) costs nothing. By HSE06's edges that is too near the edge to tell whether p-type doping is hindered. This is with chemical potentials, counted from the elements at 0 K, of −2.88 eV for Mg, −1.39 eV for Cd and −0.07 eV for Se, in equilibrium with solid CdSe from the Materials Project, solid MgSe from the Materials Project and solid MgSe₂ from the Materials Project.", "In that growth, with the Fermi level at the valence-band top, the formation energies, in the order in which the donors would pin it, are −0.12 eV for interstitial Mg (2+), 0.11 eV for interstitial Cd (2+), 0.64 eV for Se on Mg (2+), 0.66 eV for Se on Cd (2+), 0.75 eV for the Se vacancy (2+), 2.56 eV for Mg on Se (4+), 2.80 eV for Cd on Se (4+), 2.48 eV for Cd on Se (3+, spin 1/2), 0.98 eV for Se on Mg (+, spin 1/2), 0.99 eV for Se on Cd (+, spin 1/2), 3.00 eV for Mg on Se (3+, spin 1/2), 2.28 eV for Cd on Se (2+), 2.82 eV for Mg on Se (2+), 2.20 eV for interstitial Cd (+, spin 1/2), 2.29 eV for the Se vacancy (+, spin 1/2), 3.69 eV for Cd on Se (+, spin 1/2) and 4.40 eV for Mg on Se (+, spin 1/2). Where a defect costs more at a greater charge, by these energies it never takes that charge with the Fermi level in the gap. Interstitial Mg (2+) has 4 Se at 2.54 Å.", "n-type limit: −0.56 eV, counted from the conduction-band bottom into the gap, and so inside the band. Only with the Fermi level there would the Mg vacancy (2−) cost nothing. This is with chemical potentials, counted from the elements at 0 K, of −1.49 eV for Mg, 0.00 eV for Cd and −1.45 eV for Se, in equilibrium with elemental Cd, solid CdSe from the Materials Project and solid MgSe from the Materials Project.", "In that growth, with the Fermi level at the conduction-band bottom, the formation energies, in the order in which the acceptors would pin it, are 1.12 eV for the Mg vacancy (2−), 1.16 eV for the Cd vacancy (2−), 1.93 eV for the Se vacancy (2−), 5.85 eV for Cd on Se (4−), 3.07 eV for Cd on Se (2−), 4.74 eV for Cd on Se (3−, spin 1/2), 1.63 eV for the Se vacancy (−, spin 1/2), 3.53 eV for interstitial Se (2−), 7.39 eV for Mg on Se (4−), 3.72 eV for Se on Mg (2−), 5.78 eV for Mg on Se (3−, spin 1/2), 4.15 eV for Mg on Se (2−), 2.41 eV for the Mg vacancy (−, spin 1/2), 2.43 eV for the Cd vacancy (−, spin 1/2), 2.54 eV for Cd on Se (−, spin 1/2), 3.45 eV for interstitial Se (−, spin 1/2), 3.75 eV for Mg on Se (−, spin 1/2) and 4.02 eV for Se on Mg (−, spin 1/2). Where a defect costs more at a greater charge, by these energies it never takes that charge with the Fermi level in the gap. Around the Mg vacancy (2−), its 4 nearest Se (at first 2.57 Å away) move about 0.15 Å inwards.", "Se on Mg (4+), Se on Mg (3+), Se on Cd (4+) and Se on Cd (3+) are left out, since each doesn't hold that charge here, and takes electrons from the valence band or from distant atoms. Se on Mg (4−) and Se on Mg (3−) are left out, since each doesn't hold that charge here, and gives electrons to the conduction band or to distant atoms. Whether a defect holds a charge was tested only in PBEsol or r²SCAN, so a state that is left out might be held with the Fermi level between r²SCAN's band edge and HSE06's. Both limits lie beyond r²SCAN's own band edges, so such a state could pin the Fermi level sooner. A hole or an electron in a wide orbital that is made of a band's own states is taken to move with that band's edge from r²SCAN to HSE06. The formation energies above include that change, which is 0.37 eV for Mg on Se (4−), 0.19 eV for Mg on Se (3−, spin 1/2) and 0.19 eV for Cd on Se (3−, spin 1/2)."]}, "run_times": {"this_property": ["Our DFT code, r²SCAN single point, 2 runs (10 atoms): 13 s (49 k-points) and 19 s (144 k-points) on 4 vCPUs (AMD EPYC).", "Our DFT code, r²SCAN single point with band energies, 2 runs (10 atoms, 49 k-points): 12 s (bands at 3 k-points) and 20 s (bands at 33 k-points) on 4 vCPUs (AMD EPYC).", "Our DFT code, HSE06 single point (10 atoms, 49 k-points): 53 s on 16 vCPUs (AMD EPYC).", "Our DFT code, r²SCAN single point with band energies (10 atoms, 81 k-points, bands at 4 k-points): 10 s on 4 vCPUs (Intel Xeon 6975P-C).", "Our DFT code, r²SCAN DFPT Γ-point phonons, permittivity and Born charges with their ground state (10 atoms, 81 k-points, further k-points of its own for the field's response): 3.2 min on 4 vCPUs (Intel Xeon 6975P-C).", "pydefect, finite-size charge corrections, 132 runs: 2 to 4 s each on 4 vCPUs (AMD EPYC), summing to 5.4 min.", "Its runs, timed or not, include those on the perfect crystal, and any on an element, but not those behind its hull of competing phases."]}}